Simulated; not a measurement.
{"formula": "YTiTaO6", "space_group": "P-31c", "property": "infrared spectrum", "method": {"name": "r²SCAN, from the harmonic vibrations at Γ and the Born charges", "program": "dft", "known_error": "In our tests of r²SCAN on 200 measured infrared and Raman lines of 41 crystals, half of the frequencies were within 1.6% and nine in ten within 7%, soft ones worst, but no intensity was compared with a measurement."}, "notes": ["By symmetry, the optical modes are 3A1g + 8Eg, seen in Raman spectra alone; 5A2u + 9Eu, seen in infrared spectra alone; and 4A1u + 5A2g, seen in neither.", "Only a few kinds of bond are examined in naming a mode's motion, so it may also stretch others.", "The lines are at their harmonic, transverse frequencies, and a negative one is imaginary. Stability away from Γ wasn't calculated. Intensities are areas, averaged over directions and for a mole of the formula as it's written. A relative one has the largest as 100, and is null where symmetry forbids the line. Brackets give the direction of the field that is absorbed. Only the main shares of the kinetic energy are given.", "The values leave out spin–orbit coupling.", "The remaining notes are on the crystal's structure and ground state.", "In a wide-gap oxide of Ti, V, Nb, Ta, Mo or W, the gap in r²SCAN is typically 0 to 15% below the measured edge of absorption, by our tests."], "caution": "Some of these results are doubtful; see the notes after them.", "structure": {"cell": {"a": 5.166, "c": 9.679}, "sites": [["Y", "2b", 0, 0, 0], ["Ti", "2c", "1/3", "2/3", 0.25], ["Ta", "2d", "2/3", "1/3", 0.25], ["O", "12i", 0.0032, 0.3621, 0.1395]], "relaxed_in": "r²SCAN", "starting_structure": "a calculated one from the Alexandria database"}, "values": {"infrared_active_lines": 14, "strongest_line_cm-1": null, "as_calculated_for_the_unstable_structure": {"strongest_line_cm-1": 232, "its_intensity_km_per_mol": 4213, "total_intensity_km_per_mol": 12496, "highest_polar_longitudinal_frequency_cm-1": 742, "lines": [{"frequency_cm-1": -32, "symmetry": "A2g", "relative_intensity": null, "raman_active": false, "kinetic_energy": "Ta 69%, Ti 31%"}, {"frequency_cm-1": -8, "symmetry": "A2u (∥ c)", "relative_intensity": 0, "raman_active": false, "kinetic_energy": "Ti 51%, Ta 41%"}, {"frequency_cm-1": 97, "symmetry": "Eg", "relative_intensity": null, "raman_active": true, "kinetic_energy": "Ta 64%, O 22%"}, {"frequency_cm-1": 135, "symmetry": "Eu (⊥ c)", "relative_intensity": 0, "raman_active": false, "kinetic_energy": "Y 94%"}, {"frequency_cm-1": 144, "symmetry": "A2g", "relative_intensity": null, "raman_active": false, "kinetic_energy": "Ti 42%, O 36%, Ta 22%"}, {"frequency_cm-1": 167, "symmetry": "A2u (∥ c)", "relative_intensity": 10, "raman_active": false, "kinetic_energy": "Y 59%, O 37%"}, {"frequency_cm-1": 170, "symmetry": "Eu (⊥ c)", "relative_intensity": 26, "raman_active": false, "kinetic_energy": "Y 77%"}, {"frequency_cm-1": 200, "symmetry": "Eu (⊥ c)", "relative_intensity": 26, "raman_active": false, "kinetic_energy": "O 91%"}, {"frequency_cm-1": 232, "symmetry": "Eu (⊥ c)", "relative_intensity": 100, "raman_active": false, "kinetic_energy": "O 72%, Ta 19%"}, {"frequency_cm-1": 234, "symmetry": "A1u", "relative_intensity": null, "raman_active": false, "kinetic_energy": "Y 97%"}, {"frequency_cm-1": 234, "symmetry": "Eg", "relative_intensity": null, "raman_active": true, "kinetic_energy": "O 85%, Ta 15%"}, {"frequency_cm-1": 258, "symmetry": "Eg", "relative_intensity": null, "raman_active": true, "kinetic_energy": "O 90%"}, {"frequency_cm-1": 295, "symmetry": "A2u (∥ c)", "relative_intensity": 4, "raman_active": false, "kinetic_energy": "O 70%, Y 16%"}, {"frequency_cm-1": 324, "symmetry": "A1u", "relative_intensity": null, "raman_active": false, "kinetic_energy": "O 100%"}, {"frequency_cm-1": 329, "symmetry": "A2g", "relative_intensity": null, "raman_active": false, "kinetic_energy": "O 84%"}, {"frequency_cm-1": 361, "symmetry": "Eu (⊥ c)", "relative_intensity": 17, "raman_active": false, "kinetic_energy": "Ti 77%"}, {"frequency_cm-1": 364, "symmetry": "Eg", "relative_intensity": null, "raman_active": true, "kinetic_energy": "Ti 77%"}, {"frequency_cm-1": 365, "symmetry": "A1g", "relative_intensity": null, "raman_active": true, "kinetic_energy": "O 100%"}, {"frequency_cm-1": 397, "symmetry": "Eu (⊥ c)", "relative_intensity": 59, "raman_active": false, "kinetic_energy": "O 98%"}, {"frequency_cm-1": 432, "symmetry": "Eg", "relative_intensity": null, "raman_active": true, "kinetic_energy": "O 99%"}, {"frequency_cm-1": 437, "symmetry": "A2u (∥ c)", "relative_intensity": 11, "raman_active": false, "kinetic_energy": "O 90%", "motion": "stretches Ti–O"}, {"frequency_cm-1": 443, "symmetry": "A2g", "relative_intensity": null, "raman_active": false, "kinetic_energy": "O 100%", "motion": "stretches Ti–O and Ta–O"}, {"frequency_cm-1": 455, "symmetry": "Eu (⊥ c)", "relative_intensity": 0, "raman_active": false, "kinetic_energy": "O 100%", "motion": "stretches Ti–O"}, {"frequency_cm-1": 463, "symmetry": "Eg", "relative_intensity": null, "raman_active": true, "kinetic_energy": "O 100%", "motion": "stretches Ti–O"}, {"frequency_cm-1": 521, "symmetry": "A2u (∥ c)", "relative_intensity": 36, "raman_active": false, "kinetic_energy": "O 75%, Ti 17%", "motion": "stretches Ta–O"}, {"frequency_cm-1": 543, "symmetry": "Eu (⊥ c)", "relative_intensity": 6, "raman_active": false, "kinetic_energy": "O 99%", "motion": "stretches Ta–O"}, {"frequency_cm-1": 556, "symmetry": "Eg", "relative_intensity": null, "raman_active": true, "kinetic_energy": "O 99%", "motion": "stretches Ta–O"}, {"frequency_cm-1": 596, "symmetry": "Eu (⊥ c)", "relative_intensity": 2, "raman_active": false, "kinetic_energy": "O 98%", "motion": "stretches Ta–O"}, {"frequency_cm-1": 619, "symmetry": "Eg", "relative_intensity": null, "raman_active": true, "kinetic_energy": "O 97%", "motion": "stretches Ta–O"}, {"frequency_cm-1": 668, "symmetry": "A1g", "relative_intensity": null, "raman_active": true, "kinetic_energy": "O 100%", "motion": "stretches Ti–O"}, {"frequency_cm-1": 671, "symmetry": "A1u", "relative_intensity": null, "raman_active": false, "kinetic_energy": "O 99%", "motion": "stretches Ti–O"}, {"frequency_cm-1": 723, "symmetry": "A2g", "relative_intensity": null, "raman_active": false, "kinetic_energy": "O 80%", "motion": "stretches Ta–O and Ti–O"}, {"frequency_cm-1": 758, "symmetry": "A1u", "relative_intensity": null, "raman_active": false, "kinetic_energy": "O 99%", "motion": "stretches Ta–O"}, {"frequency_cm-1": 759, "symmetry": "A1g", "relative_intensity": null, "raman_active": true, "kinetic_energy": "O 100%", "motion": "stretches Ta–O"}]}}, "ground_state": {"method": "r²SCAN", "program": "dft", "energy_above_hull_meV_per_atom": 34, "magnetic_order": "none"}, "notes_on_the_results": {"notes": ["No line or strength counts as a value, since the structure is unstable.", "The Born charges, as means over directions and each element's atoms, are 4.51 for Y, 5.28 for Ti, 6.32 for Ta and −2.69 for O. A line's dipole needn't follow from the mean Born charges, since their principal values run from 3.33 to 6.26 for Ti, from 4.01 to 7.48 for Ta and from −3.77 to −1.13 for O.", "An imaginary frequency means that in r²SCAN the crystal would distort along that vibration. Moving the atoms along the vibration at 32i cm⁻¹ would lower the space group to P-3.", "The remaining notes are on the crystal's structure and ground state.", "The crystal lies 34 meV per atom above another structure of this formula, one built by analogy with a form of HoTiTaO₆, in space group P2_1/c."]}, "run_times": {"this_property": ["r²SCAN DFPT Γ-point phonons, permittivity and Born charges with their ground state (18 atoms, 48 k-points, further k-points of its own for the field's response): 45 s on 16 vCPUs (Intel Xeon).", "r²SCAN DFPT Γ-point phonons with their ground state (18 atoms, 196 k-points): 2.0 min on 16 vCPUs (Intel Xeon).", "Together these used 45 vCPU-minutes."]}}